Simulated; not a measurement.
{"formula": "Ca3Ti2O7", "space_group": "Cmc2_1", "property": "lattice thermal conductivity", "of": {"temperature_K": 600}, "method": {"name": "the phonons' Boltzmann equation with three-phonon, four-phonon and isotope scattering, and wave-like tunnelling between branches, on forces from r²SCAN", "program": "The DFT code, phono3py 4.13 and FourPhonon 1.3, with our own scripts for the force constants", "known_error": "In our tests near 300 K, some in PBEsol, crystals that were too anharmonic for this method or had imaginary modes came out at 0.3 to 4 times the measured value."}, "notes": ["The crystal is taken as perfectly ordered, and any mixing of its elements on one kind of site, as in a solid solution, would usually lower the conductivity, and greatly if their masses differ widely.", "Wavevectors q are in the reciprocal axes of the conventional cell.", "The remaining notes are on the crystal's structure and ground state.", "The gap in r²SCAN is typically 20 to 30% too narrow, by our tests."], "caution": "Some of these results are doubtful; see the notes after them.", "values": {"conductivity_W_per_m_K": null}, "structure": {"cell": {"a": 19.387, "b": 5.406, "c": 5.451}, "sites": [["Ca", "4a", 0, 0.2463, 0], ["Ca", "8b", 0.1876, 0.2415, 0.076], ["Ti", "8b", 0.0996, 0.2499, 0.5438], ["O", "4a", 0, 0.3214, 0.5517], ["O", "8b", 0.0843, 0.0388, 0.2446], ["O", "8b", 0.1121, 0.4601, 0.8241], ["O", "8b", 0.1976, 0.1862, 0.5164]], "relaxed_in": "r²SCAN", "starting_structure": "a calculated one from the Materials Project"}, "ground_state": {"method": "r²SCAN", "program": "dft", "energy_above_hull_meV_per_atom": 11, "magnetic_order": "none"}, "notes_on_the_results": {"notes": ["The conductivity isn't settled, since at 600 K the calculated widths of its phonons are on average 8.7% of their frequencies, and we trust this perturbation theory only up to 8%. The fitted force constants give no imaginary phonon.", "The solution itself came to 2.48 W/(m K), as a mean over directions. That and the figures below may be far off, and count as no values. In our tests, crystals that were too anharmonic mostly came out at 0.4 to 0.9 times their measured conductivities, but CuI at 4 times. The force constants were fitted to the forces in 70 randomly displaced supercells, with Born charges found by perturbation theory with r²SCAN.", "By direction, the solution came to 2.33 W/(m K) along a, 2.55 along b and 2.56 along c.", "The heat capacity is 3.26 MJ/(m³ K). In displacements as large as classical thermal motion's, the cubic forces are 20% of the harmonic ones. The strongest bonds set that figure, which says little of a loosely held atom. Over all the modes, most of which carry little heat, the phonons' widths are on average 8.7% of their frequencies. Four-phonon collisions make 15% of the scattering of those that carry the heat.", "Half of the heat is carried by phonons below 85 cm⁻¹, and nine tenths below 349, in a spectrum that reaches 804. Half is carried by free paths of over 7.1 nm, in modes that hold 0.42% of the heat capacity. Half is carried by phonons that are faster than 3.6 km/s, and half by those that live longer than 1.7 ps. These medians follow whichever modes still carry the heat, so more scattering can raise them.", "By frequency, in steps of 50 cm⁻¹ from zero, the shares of the heat are 27, 35, 11, 5, 5, 4, 5, 3 and 3%, with 4% above 450. By branch, counted from the lowest at each wavevector, the first 6 carry 19, 24, 19, 5, 2 and 1%, and the other 66 together 31%.", "These are the 8 modes with the largest shares of the heat on this mesh of 294 wavevectors, each with its number of equivalent wavevectors, its frequency, speed and lifetime, and their joint share: branch 3 at q = (1/3, 0, 0), ×2, 49 cm⁻¹, 8.3 km/s, 5.8 ps, 4.3%; branch 2 at q = (1/3, 0, 0), ×2, 27 cm⁻¹, 4.6 km/s, 19 ps, 4.3%; branch 3 at q = (1/3, 0, 1/7), ×4, 85 cm⁻¹, 7.2 km/s, 2.5 ps, 4.1%; branch 3 at q = (1/3, 1/7, 0), ×4, 87 cm⁻¹, 7.5 km/s, 2.1 ps, 3.6%; branch 1 at q = (0, 1/7, 0), ×2, 41 cm⁻¹, 4.6 km/s, 8.6 ps, 3.6%; branch 1 at q = (1/3, 0, 0), ×2, 27 cm⁻¹, 4.7 km/s, 15 ps, 3.5%; branch 2 at q = (0, 1/7, 1/7), ×4, 58 cm⁻¹, 4.5 km/s, 4.8 ps, 3.0%; branch 2 at q = (0, 0, 1/7), ×2, 41 cm⁻¹, 4.4 km/s, 7.8 ps, 3.0%. The modes nearest Γ also stand for the longer waves that the mesh misses, so their shares, and those of the lowest frequencies, depend on the mesh. The four-phonon rates are sampled at random, so the lifetime and share of a mode that is scattered mostly that way can be far off.", "It would be 8% higher without four-phonon scattering, the same with one isotope of each element, and the same by relaxation times, which treat every collision as resisting the flow. Tunnelling between modes gives 57% of it, or 1.4 W/(m K), which is left out of the shares of the heat above. Tunnelling isn't calculated again for any figure in grains, with one isotope or without four-phonon scattering. Our own correction for the longest sound waves, which phono3py's mesh samples poorly, gives 7% of the conductivity. In grains of 100 nm, whose walls scatter every phonon, it is 2.34 W/(m K), or 94% as much.", "At 600 K its phonons are strongly damped. Heat then also shifts their frequencies, which is left out, and can change the value by a third or more.", "A separate calculation of its harmonic spectrum, by frozen waves, found no imaginary mode at its own wavevectors."]}, "run_times": {"this_property": ["Drawing of randomly displaced supercells: 2 s on 4 vCPUs (AMD EPYC).", "r²SCAN single point, 68 runs: from 14 s (96 atoms, 4 k-points) to 64 s (120 atoms, 6 k-points) on 16 vCPUs, summing to 30 min.", "r²SCAN single point, 6 runs (72 atoms, 4 k-points): 33 to 38 s each on 4 vCPUs (Intel Xeon), summing to 3.5 min.", "r²SCAN DFPT permittivity and Born charges with their ground state (24 atoms, 75 k-points, 144-point k-mesh for the field's response in a reduced basis): 2.2 min on 16 vCPUs (AMD EPYC).", "phono3py and FourPhonon, phonon Boltzmann transport with three-phonon scattering and randomly sampled four-phonon processes, after a fit of force constants to given forces (24 atoms, 294 three-phonon q-points): 7.4 min on 16 vCPUs (AMD EPYC).", "Together these used 11 vCPU-hours."]}}